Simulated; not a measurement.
{"formula": "Zr2W3Si4", "space_group": "Pnma", "property": "electric field gradients and quadrupole couplings", "method": {"name": "r²SCAN", "program": "dft", "known_error": "In our tests on 74 crystals, 83 quadrupole couplings of various elements lay typically 10% from the measured ones, and within 25% four times in five, though small ones can be far off."}, "notes": ["The gradients are for atoms at rest. Vzz is the tensor's principal value of largest size. A coupling is the size of eQVzz/h, for the isotope's tabulated quadrupole moment Q (Stone, IAEA, INDC(NDS)-0833, 2021). A site's number counts its element's sites in the structure's order.", "Spin–orbit coupling is left out, which can move the gradients at and beside W. In our tests it moved some heavy elements' by next to nothing, and Bi's in Bi₂Se₃ by over half.", "We haven't compared a gradient at W1 and W2 with measurement, so the known error doesn't cover it."], "caution": "Some of these results are doubtful; see the notes after them.", "structure": {"cell": {"a": 6.596, "b": 12.582, "c": 6.755}, "sites": [["Zr", "8d", 0.0058, 0.093, 0.1697], ["W", "4c", 0.1657, 0.25, 0.4914], ["W", "8d", 0.1686, 0.6241, 0.3357], ["Si", "4c", 0.034, 0.25, 0.8791], ["Si", "4c", 0.2988, 0.25, 0.1386], ["Si", "8d", 0.1656, 0.043, 0.5416]], "relaxed_in": "r²SCAN", "starting_structure": "a guess, made by putting other elements into another crystal's structure, and relaxing or resizing it with learned potentials"}, "values": {"sites": {"Zr": {"Vzz_1e21_V_per_m2": -1.64, "asymmetry": 0.57, "Vzz_axis": "at 39° to its shortest bond (to Si)", "isotope": "91Zr", "quadrupole_coupling_size_MHz": 6.97, "highest_NQR_line_MHz": 1.98}, "W1": {"Vzz_1e21_V_per_m2": -6.17, "asymmetry": 0.46}, "W2": {"Vzz_1e21_V_per_m2": -14.1, "asymmetry": 0.95}, "Si1": {"Vzz_1e21_V_per_m2": 1.82, "asymmetry": 0.05}, "Si2": {"Vzz_1e21_V_per_m2": 2.63, "asymmetry": 0.93}, "Si3": {"Vzz_1e21_V_per_m2": -2.48, "asymmetry": 0.81}}}, "ground_state": {"method": "r²SCAN", "program": "dft", "energy_above_hull_meV_per_atom": 0, "magnetic_order": "none"}, "notes_on_the_results": {"notes": ["At W1, W2, Si1, Si2 and Si3, a coarser mesh of k-points may change the gradient by up to a quarter, or by 0.04 × 10²¹ V/m² where it is small.", "Where the asymmetry is near 1, Vzz's sign and axis say little.", "The remaining notes are on the crystal's structure and ground state.", "Learned potentials relaxed some other structures of this formula and put them higher, and DFT didn't calculate them, so one may still be lower."]}, "run_times": {"this_property": ["r²SCAN single point with electric field gradients, 2 runs (36 atoms): 26 s (100 k-points) and 35 s (180 k-points) on 16 vCPUs (Intel Xeon)."]}}